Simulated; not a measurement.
{"formula": "LiRhSnO4", "space_group": "Imma", "property": "effective masses", "method": {"name": "r²SCAN without spin–orbit coupling or phonons, as the bare bands' conductivity masses, averaged over each edge's carriers at 300 K", "program": "The DFT code and BoltzTraP2 26.3.1"}, "notes": ["A carrier's mass is the harmonic mean over directions.", "The distance to the next band is the least at one k-point, among the states within 0.1 eV of the edge.", "Coordinates of k are in the reciprocal axes of the conventional cell.", "The remaining notes are on the crystal's structure and ground state.", "In our tests on compounds of Rh, Ir, Pd, Pt or Au with oxygen or a halogen, the gap in r²SCAN was typically 30 to 50% narrower than HSE06's, which may itself be too wide."], "caution": "Some of these results are doubtful; see the notes after them.", "values": {"electron_mass_mₑ": 0.77, "electron_masses_by_direction_mₑ": {"along c": 0.63, "along b": 0.81, "along a": 0.91}, "electron_density_of_states_mass_mₑ": 0.75, "effective_density_of_conduction_states_at_300_K_per_cm3": 1.6e+19, "conduction_bottom_at": "zone-boundary point k = (0, 0, 1)", "distance_to_the_next_conduction_band_eV": 0.54, "hole_mass_mₑ": 4.3, "hole_masses_by_direction_mₑ": {"along a": 3.1, "along b": 4.8, "along c": 5.8}, "hole_density_of_states_mass_mₑ": 4.5, "effective_density_of_valence_states_at_300_K_per_cm3": 2.4e+20, "valence_top_at": "zone-boundary point k = (0, 0, 1)", "distance_to_the_next_valence_band_eV": 0.02}, "structure": {"cell": {"a": 6.097, "b": 6.242, "c": 8.603}, "sites": [["Li", "4e", 0, 0.25, 0.6213], ["Rh", "4c", 0.25, 0.25, 0.25], ["Sn", "4a", 0, 0, 0], ["O", "8h", 0, 0.0284, 0.2387], ["O", "8i", 0.2289, 0.25, 0.0099]], "relaxed_in": "r²SCAN", "starting_structure": "a calculated one, made by putting other elements into a structure from the Materials Project or the Crystallography Open Database and relaxing it with the learned potential PET-OMat"}, "ground_state": {"method": "r²SCAN", "program": "dft", "energy_above_hull_meV_per_atom": 0, "magnetic_order": "none"}, "notes_on_the_results": {"notes": ["The gap of these bands, 1.83 eV, is well under HSE06's with spin–orbit coupling, 3.39, but HSE06 can overstate the gaps of such compounds, so either may be the nearer."], "on_the_method": {"known_error": "We have no test on bands as narrow as its holes', whose masses depend strongly on the functional, and whose real carriers often hop as small polarons."}}, "run_times": {"this_property": ["r²SCAN single point with band energies, 2 runs (14 atoms, 4×4×4 k-mesh): 11 s (bands at 25 k-points) and 30 s (bands at 64 k-points) on 4 vCPUs (Intel Xeon).", "r²SCAN single point with band energies, 4 runs (14 atoms, 4×4×4 k-mesh): from 9 s (bands at 258 k-points) to 19 s (bands at 320 k-points) on 16 vCPUs (Intel Xeon), summing to 61 s.", "BoltzTraP2, band interpolation and Boltzmann transport (14 atoms, 6 bands, 587 irreducible k-points): 24 s on 4 vCPUs (AMD EPYC).", "Together these used 21 vCPU-minutes."]}}